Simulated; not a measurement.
{"formula": "Mg2V2O7", "space_group": "P-1", "property": "point defect", "of": {"defect": "V vacancy", "site": ["V", "2i", 0.4621, 0.1524, 0.3598]}, "method": {"name": "HSE06 supercell at one k-point, with the atoms relaxed from where r²SCAN left them after a search in PBEsol, and corrected for its size", "program": "VASP 6.6.1, with our DFT code for the band gap and the permittivities, and pydefect 0.10.1 for the correction", "known_error": "This sort of defect wasn't checked systematically, but donors' levels deeper than 0.1 eV were 0.3 eV from measured ones on average, and anion vacancies' 0.5 eV; those tests had no relaxation in the hybrid."}, "notes": ["Each charge's spin was chosen at a k-point that splits degenerate levels, and in PBEsol unless another came close there, so a higher one may be the true one. Only the nearest neighbours are listed, so longer bonds may be left out. An element's sites are numbered in the order in which the structure lists them.", "In such a compound of V, HSE06's gap may be too wide as well as too narrow, and the levels' depths err with it.", "The remaining notes are on the crystal's structure and ground state.", "A real form can lie above another if it is made at high pressure or temperature. DFT can also misrank two forms, as r²SCAN puts rutile above anatase, and hcp Co above bcc.", "In our tests on thirteen oxides of pentavalent V, the gap in r²SCAN was from 13% narrower than the measured one to 30% wider, and more often wider."], "caution": "Some of these results are doubtful; see the notes after them.", "values": {"host_band_gap_eV": 4.47}, "structure": {"cell": {"a": 4.93, "b": 5.407, "c": 10.593, "alpha": 101.01, "beta": 102.38, "gamma": 98.56}, "sites": [["Mg", "2i", 0.012, 0.2896, 0.084], ["Mg", "2i", 0.0738, 0.2869, 0.5832], ["V", "2i", 0.3575, 0.2905, 0.8634], ["V", "2i", 0.4621, 0.1524, 0.3598], ["O", "2i", 0.1325, 0.4599, 0.7863], ["O", "2i", 0.1925, 0.0784, 0.933], ["O", "2i", 0.2095, 0.0543, 0.4379], ["O", "2i", 0.2642, 0.6147, 0.5402], ["O", "2i", 0.2929, 0.5813, 0.0449], ["O", "2i", 0.317, 0.2636, 0.2345], ["O", "2i", 0.3981, 0.1193, 0.7096]], "relaxed_in": "r²SCAN", "starting_structure": "a measured one from the Crystallography Open Database"}, "ground_state": {"method": "r²SCAN", "program": "our DFT code", "energy_above_hull_meV_per_atom": 9, "magnetic_order": "none"}, "notes_on_the_results": {"notes": ["Charges from +1 to −5 were calculated, in a supercell of 88 atoms whose images lie 10.5 Å apart. There, at one mean-value k-point, away from Γ, VASP relaxed 129 defect structures with PBEsol, and then, with r²SCAN, the best at each charge that the defect held. A relaxation stops, often at its first step in the second functional, once it is predicted to gain under 4 meV more in the first or 8 meV in the second, and that gain is counted. One that runs out of steps may have up to 50 meV left. The size correction (after Kumagai and Oba) uses a static permittivity of 7.6 to 18.7 by axis. Each of two sites of V had its own search through the charges. The numbers here are for the site V2, on which the defect costs least in r²SCAN, to within 0.1 eV, in mid-gap.", "VASP then relaxed the perfect cell and seven of the defect's structures in HSE06, on the same lattice. The perfect cell's atoms moved by up to 0.02 Å, which gained 0.27 eV, and the defect's structures were given the same moves beforehand. The valence-band top is the perfect cell's highest level, moved by r²SCAN's step from its k-point to the true top. The gap of 4.47 eV is HSE06's by our DFT code on r²SCAN's structure, plus the 0.15 eV by which relaxing widened it at the cell's k-point.", "The study in r²SCAN has these doubts. The closed shell at a charge of −3 came out unstable beside a stable open one, from whose structure it wasn't started. So a lower form or spin of it may have been missed, and its energy and levels aren't settled. With the Fermi level at the conduction-band bottom, Mg on V's site and a distant vacancy of Mg together cost 2.0 eV less, so there this vacancy may turn into such a pair. The hybrid started only from its structures, so a level beside a charge of −3 isn't settled here either.", "With r²SCAN, VASP also ran the states that are stable or nearly so in a larger supercell, of 176 atoms whose images lie 13.2 Å apart, but at a charge of −3, a filled level lies too near an empty one there to be sure that it holds its electrons. So they all keep the first cell's energies, of which that state's is less sure than usual.", "As the Fermi level rises through the gap, the defect's charge seems to go from +1 to 0, then −1, then −2, then −5. (+1/0) lies 0.91 eV above the valence-band top and 3.56 eV below the conduction-band bottom. (0/−1) lies 2.29 eV above the valence-band top and 2.18 eV below the conduction-band bottom. (−1/−2) lies 3.26 eV above the valence-band top and 1.21 eV below the conduction-band bottom. (−2/−5) isn't settled, and came out 4.04 eV above the valence-band top and 0.43 eV below the conduction-band bottom. It takes more than one electron at once (negative U), and there the charge −3 lies 0.44 eV higher and −4 lies 0.60 eV higher.", "Counting from the valence-band top, the study from r²SCAN's energies, in HSE06's gap of 4.32 eV on r²SCAN's structure, has (+1/0) at 1.08 eV; (0/−1) at 2.52 eV; (−1/−2) at 2.93 eV; (−2/−5) at 3.82 eV. Not all of that study's levels are settled.", "At a charge of −5, one O atom nearby moves 1.1 Å away from the site, and then has 1 V at 1.71 Å and 1 Mg at 1.97 Å, while 2 other O atoms move 0.8 Å away from the site. At a charge of −2, with one unpaired electron and 97% of the atoms' spin on two O, one O atom nearby moves 1.4 Å, and then has 1 O at 1.31 Å, while one other O atom moves 0.7 Å away from the site. At a charge of −1, with two unpaired electrons and 98% of the atoms' spin on two O, one O atom nearby moves 1.0 Å, and then has 1 O at 1.20 Å, while 4 other O atoms move 0.6 to 0.8 Å. At a charge of 0, with one unpaired electron and 95% of the atoms' spin on three O, one O atom nearby moves 1.7 Å, into the empty site, and then has 2 O at 1.33 Å. At a charge of +1, one O atom nearby moves 1.5 Å, into the empty site, and then has 2 O at 1.26 Å.", "At a charge of −3 it can rearrange, but the best such structure that was found misses being stable by 0.44 eV where it comes nearest: one O atom nearby moves 1.5 Å, and then has 1 O at 1.45 Å, while one other O atom moves 0.8 Å away from the site.", "The defect's own relaxation in HSE06 gained 0.10 eV at +1, 0.02 eV at 0, 0.37 eV at −1, 0.08 eV at −2, 0.12 eV at −3, 0.08 eV at −4 and 0.11 eV at −5.", "At a charge of −1 the defect can capture a hole from the valence-band top, which frees 2.29 eV. The atoms then move, by 13.0 amu^½ Å in mass-weighted distance, and give 1.82 eV to phonons, so the emission peaks at 0.47 eV. Of that relaxation, 0.19 eV is the correction for the cell's size, mostly for the ions' polarisation beyond it. The motion and its forces are only those within the cell. By the forces that set off that motion, the phonons' mean energy is 32 meV, and so the Huang–Rhys factor is 57. That makes the band 0.57 eV wide at half its height in the cold, and 0.77 eV at 300 K. The two states' parabolas cross 0.03 eV up, which is the classical barrier to capture without light. Any error in HSE06's gap passes into these energies. Stiff modes rule the phonons' mean energy, and far softer ones the atoms' motion, so that Huang–Rhys factor can't be trusted. By these energies so much of what the capture frees goes to phonons that it would hardly give light, so its peak and width are only for information. In our one test, HSE06 put the emission of C in GaN 0.6 eV too low.", "At a charge of −3 or above, the vacancy's holes can bond the anions around it in many ways. So further starting structures brought those anions together, or moved one towards the empty site. The most promising new structures, if any, were also relaxed in r²SCAN, and count where it finds them clearly lower. A still lower one isn't ruled out. At a charge of −5 the correction for the cell's size is 3.8 eV. It takes the charge as a point, and hasn't been tested here at so high a charge, so what rests on that state is less sure than usual.", "The levels on the other site are only for information, and are from r²SCAN's energies, counted from HSE06's valence-band top. On V1 it costs 0.38 eV more in mid-gap, and has (+2/+1) at 1.51 eV; (+1/0) at 1.83 eV; (0/−1) at 1.85 eV; (−1/−2) at 2.86 eV; (−2/−3) at 4.00 eV, though that isn't settled. On V1 the levels aren't settled, since at a charge of +3 the whole cell rearranged. Started from the same rearrangement, the perfect supercell gains nothing that matters in PBEsol, so the rearrangement is the defect's own, and reaches too far for this cell. Another site is within 0.1 eV of the cheapest somewhere in the gap, and its donor, acceptor and deepest levels may differ from the reported site's by over 0.25 eV, so the real crystal may have both sites' levels. So a lower state on another site may have been missed.", "The remaining notes are on the crystal's structure and ground state.", "The crystal lies 9 meV per atom above another structure of this formula, a measured one (COD 9009746) in space group P2_1/c."]}, "run_times": {"this_property": ["Our DFT code, r²SCAN single point (22 atoms, 40 k-points): 23 s on 4 vCPUs (Intel Xeon).", "Our DFT code, HSE06 single point with band energies (22 atoms, 24 k-points, bands at 5 k-points): 97 s on 16 vCPUs (AMD EPYC).", "Our DFT code, r²SCAN single point with band energies (22 atoms, 84 k-points, bands at 4 k-points): 7 s on 16 vCPUs (AMD EPYC).", "Our DFT code, r²SCAN DFPT Γ-point phonons, permittivity and Born charges with their ground state (22 atoms, 40 k-points, further k-points of its own for the field's response): 5 s on one H100 GPU.", "pydefect, finite-size charge corrections, 161 runs: 2 to 4 s each on 4 vCPUs, summing to 6.5 min.", "Its runs, timed or not, include those on the perfect crystal, and the semilocal search for the defect's structures."]}}